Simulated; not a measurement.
{"formula": "MgMn2Si4O12", "space_group": "C2", "property": "infrared spectrum", "method": {"name": "r²SCAN+U (U = 1.7 eV on Mn), from the harmonic vibrations at Γ and the Born charges, with those charges from Berry phases, and with the electronic permittivity in HSE06", "program": "dft", "known_error": "In our tests of r²SCAN on 200 measured infrared and Raman lines of 41 crystals, half of the frequencies were within 1.6% and nine in ten within 7%, soft ones worst, but no intensity was compared with a measurement; none of those tests was on a magnet."}, "notes": ["In our tests HSE06's electronic permittivity was 5% below the measured one in MnO, and 7 to 25% below PBEsol+U's in four oxides.", "By symmetry, the optical modes are 26A + 28B, seen in both Raman and infrared spectra.", "Only a few kinds of bond are examined in naming a mode's motion, so it may also stretch others.", "The lines are at their harmonic, transverse frequencies. Stability away from Γ wasn't calculated. Intensities are areas, averaged over directions and for a mole of the formula as it's written. A relative one has the largest as 100. Brackets give the direction of the field that is absorbed. Only the main shares of the kinetic energy are given.", "The remaining notes are on the crystal's structure and ground state.", "In our tests on oxides, the gap in r²SCAN with a U missed measured ones by 0.5 eV on average, and was about as often too wide as too narrow.", "r²SCAN+U can choose the wrong magnetic order, or give one to a crystal that really has none."], "caution": "Some of these results are doubtful; see the notes after them.", "values": {"infrared_active_lines": 54, "strongest_line_cm-1": 949, "its_intensity_km_per_mol": 1811, "total_intensity_km_per_mol": 17166, "highest_polar_longitudinal_frequency_cm-1": 1188, "lines": [{"frequency_cm-1": 124, "symmetry": "B (⊥ b)", "relative_intensity": 0, "raman_active": true, "kinetic_energy": "O 73%, Mn 16%"}, {"frequency_cm-1": 132, "symmetry": "A (∥ b)", "relative_intensity": 0, "raman_active": true, "kinetic_energy": "O 84%"}, {"frequency_cm-1": 144, "symmetry": "B (⊥ b)", "relative_intensity": 0, "raman_active": true, "kinetic_energy": "O 63%, Mn 27%"}, {"frequency_cm-1": 171, "symmetry": "B (⊥ b)", "relative_intensity": 0, "raman_active": true, "kinetic_energy": "O 46%, Si 33%, Mn 16%"}, {"frequency_cm-1": 178, "symmetry": "A (∥ b)", "relative_intensity": 0, "raman_active": true, "kinetic_energy": "O 66%, Si 33%"}, {"frequency_cm-1": 190, "symmetry": "B (⊥ b)", "relative_intensity": 3, "raman_active": true, "kinetic_energy": "Mg 48%, Mn 25%, O 24%"}, {"frequency_cm-1": 206, "symmetry": "A (∥ b)", "relative_intensity": 3, "raman_active": true, "kinetic_energy": "O 48%, Mn 32%"}, {"frequency_cm-1": 214, "symmetry": "A (∥ b)", "relative_intensity": 2, "raman_active": true, "kinetic_energy": "O 40%, Mn 33%, Si 25%"}, {"frequency_cm-1": 220, "symmetry": "B (⊥ b)", "relative_intensity": 9, "raman_active": true, "kinetic_energy": "Mn 66%, O 27%"}, {"frequency_cm-1": 227, "symmetry": "B (⊥ b)", "relative_intensity": 4, "raman_active": true, "kinetic_energy": "O 71%"}, {"frequency_cm-1": 235, "symmetry": "A (∥ b)", "relative_intensity": 0, "raman_active": true, "kinetic_energy": "O 58%, Si 20%"}, {"frequency_cm-1": 251, "symmetry": "B (⊥ b)", "relative_intensity": 9, "raman_active": true, "kinetic_energy": "Mn 40%, O 39%"}, {"frequency_cm-1": 263, "symmetry": "B (⊥ b)", "relative_intensity": 1, "raman_active": true, "kinetic_energy": "O 40%, Mn 33%, Mg 25%"}, {"frequency_cm-1": 282, "symmetry": "A (∥ b)", "relative_intensity": 0, "raman_active": true, "kinetic_energy": "O 62%, Mg 18%"}, {"frequency_cm-1": 286, "symmetry": "A (∥ b)", "relative_intensity": 12, "raman_active": true, "kinetic_energy": "O 63%, Mg 24%"}, {"frequency_cm-1": 292, "symmetry": "B (⊥ b)", "relative_intensity": 2, "raman_active": true, "kinetic_energy": "O 60%, Mg 28%"}, {"frequency_cm-1": 305, "symmetry": "B (⊥ b)", "relative_intensity": 12, "raman_active": true, "kinetic_energy": "O 63%, Mg 30%"}, {"frequency_cm-1": 318, "symmetry": "B (⊥ b)", "relative_intensity": 22, "raman_active": true, "kinetic_energy": "O 61%, Si 20%, Mn 19%"}, {"frequency_cm-1": 328, "symmetry": "A (∥ b)", "relative_intensity": 0, "raman_active": true, "kinetic_energy": "O 90%"}, {"frequency_cm-1": 339, "symmetry": "A (∥ b)", "relative_intensity": 0, "raman_active": true, "kinetic_energy": "O 72%"}, {"frequency_cm-1": 348, "symmetry": "B (⊥ b)", "relative_intensity": 7, "raman_active": true, "kinetic_energy": "O 83%"}, {"frequency_cm-1": 363, "symmetry": "B (⊥ b)", "relative_intensity": 2, "raman_active": true, "kinetic_energy": "O 69%, Si 16%"}, {"frequency_cm-1": 368, "symmetry": "A (∥ b)", "relative_intensity": 0, "raman_active": true, "kinetic_energy": "O 89%"}, {"frequency_cm-1": 389, "symmetry": "A (∥ b)", "relative_intensity": 0, "raman_active": true, "kinetic_energy": "O 62%, Si 27%"}, {"frequency_cm-1": 390, "symmetry": "B (⊥ b)", "relative_intensity": 10, "raman_active": true, "kinetic_energy": "O 86%"}, {"frequency_cm-1": 415, "symmetry": "A (∥ b)", "relative_intensity": 19, "raman_active": true, "kinetic_energy": "O 79%, Mn 15%"}, {"frequency_cm-1": 417, "symmetry": "B (⊥ b)", "relative_intensity": 37, "raman_active": true, "kinetic_energy": "O 69%, Si 22%"}, {"frequency_cm-1": 430, "symmetry": "B (⊥ b)", "relative_intensity": 50, "raman_active": true, "kinetic_energy": "O 72%, Mn 15%"}, {"frequency_cm-1": 441, "symmetry": "A (∥ b)", "relative_intensity": 3, "raman_active": true, "kinetic_energy": "O 68%, Mn 21%"}, {"frequency_cm-1": 459, "symmetry": "A (∥ b)", "relative_intensity": 28, "raman_active": true, "kinetic_energy": "O 80%"}, {"frequency_cm-1": 477, "symmetry": "B (⊥ b)", "relative_intensity": 6, "raman_active": true, "kinetic_energy": "O 68%, Si 21%"}, {"frequency_cm-1": 477, "symmetry": "A (∥ b)", "relative_intensity": 12, "raman_active": true, "kinetic_energy": "O 74%, Si 25%"}, {"frequency_cm-1": 519, "symmetry": "B (⊥ b)", "relative_intensity": 4, "raman_active": true, "kinetic_energy": "O 83%"}, {"frequency_cm-1": 521, "symmetry": "A (∥ b)", "relative_intensity": 4, "raman_active": true, "kinetic_energy": "O 60%, Si 29%"}, {"frequency_cm-1": 539, "symmetry": "A (∥ b)", "relative_intensity": 21, "raman_active": true, "kinetic_energy": "O 82%"}, {"frequency_cm-1": 542, "symmetry": "B (⊥ b)", "relative_intensity": 18, "raman_active": true, "kinetic_energy": "O 47%, Si 39%"}, {"frequency_cm-1": 562, "symmetry": "A (∥ b)", "relative_intensity": 18, "raman_active": true, "kinetic_energy": "O 50%, Si 37%"}, {"frequency_cm-1": 581, "symmetry": "B (⊥ b)", "relative_intensity": 9, "raman_active": true, "kinetic_energy": "O 57%, Si 25%, Mn 18%"}, {"frequency_cm-1": 631, "symmetry": "B (⊥ b)", "relative_intensity": 19, "raman_active": true, "kinetic_energy": "O 56%, Si 40%"}, {"frequency_cm-1": 682, "symmetry": "A (∥ b)", "relative_intensity": 0, "raman_active": true, "kinetic_energy": "O 65%, Si 33%"}, {"frequency_cm-1": 761, "symmetry": "A (∥ b)", "relative_intensity": 0, "raman_active": true, "kinetic_energy": "Si 82%, O 18%", "motion": "stretches Si–O"}, {"frequency_cm-1": 762, "symmetry": "B (⊥ b)", "relative_intensity": 3, "raman_active": true, "kinetic_energy": "Si 82%, O 18%", "motion": "stretches Si–O"}, {"frequency_cm-1": 845, "symmetry": "B (⊥ b)", "relative_intensity": 38, "raman_active": true, "kinetic_energy": "O 73%, Si 26%", "motion": "stretches Si–O"}, {"frequency_cm-1": 878, "symmetry": "A (∥ b)", "relative_intensity": 2, "raman_active": true, "kinetic_energy": "O 74%, Si 26%", "motion": "stretches Si–O"}, {"frequency_cm-1": 889, "symmetry": "B (⊥ b)", "relative_intensity": 100, "raman_active": true, "kinetic_energy": "O 71%, Si 29%", "motion": "stretches Si–O"}, {"frequency_cm-1": 949, "symmetry": "A (∥ b)", "relative_intensity": 76, "raman_active": true, "kinetic_energy": "O 68%, Si 32%", "motion": "stretches Si–O"}, {"frequency_cm-1": 949, "symmetry": "B (⊥ b)", "relative_intensity": 100, "raman_active": true, "kinetic_energy": "O 63%, Si 37%", "motion": "stretches Si–O"}, {"frequency_cm-1": 968, "symmetry": "A (∥ b)", "relative_intensity": 12, "raman_active": true, "kinetic_energy": "O 69%, Si 31%", "motion": "stretches Si–O"}, {"frequency_cm-1": 991, "symmetry": "B (⊥ b)", "relative_intensity": 83, "raman_active": true, "kinetic_energy": "O 75%, Si 25%", "motion": "stretches Si–O"}, {"frequency_cm-1": 998, "symmetry": "A (∥ b)", "relative_intensity": 32, "raman_active": true, "kinetic_energy": "O 78%, Si 21%", "motion": "stretches Si–O"}, {"frequency_cm-1": 1023, "symmetry": "B (⊥ b)", "relative_intensity": 31, "raman_active": true, "kinetic_energy": "O 70%, Si 30%", "motion": "stretches Si–O"}, {"frequency_cm-1": 1051, "symmetry": "A (∥ b)", "relative_intensity": 1, "raman_active": true, "kinetic_energy": "O 85%", "motion": "stretches Si–O"}, {"frequency_cm-1": 1064, "symmetry": "B (⊥ b)", "relative_intensity": 24, "raman_active": true, "kinetic_energy": "O 84%, Si 16%", "motion": "stretches Si–O"}, {"frequency_cm-1": 1077, "symmetry": "A (∥ b)", "relative_intensity": 97, "raman_active": true, "kinetic_energy": "O 72%, Si 28%", "motion": "stretches Si–O"}]}, "structure": {"cell": {"a": 9.511, "b": 8.487, "c": 5.39, "beta": 108.12}, "sites": [["Mg", "2a", 0, -0.0006, 0], ["Mn", "2a", 0, 0.3727, 0], ["Mn", "2b", 0, 0.1908, 0.5], ["Si", "4c", 0.1986, 0.6876, 0.9718], ["Si", "4c", 0.2007, 0.8644, 0.4788], ["O", "4c", 0.1197, 0.1887, 0.9275], ["O", "4c", 0.1215, 0.0347, 0.4082], ["O", "4c", 0.1213, 0.3521, 0.4207], ["O", "4c", 0.1379, 0.7788, 0.6935], ["O", "4c", 0.1392, 0.7923, 0.1771], ["O", "4c", 0.1436, 0.5108, 0.9632]], "relaxed_in": "r²SCAN+U (U = 1.7 eV on Mn)", "starting_structure": "a calculated one from the Materials Project"}, "ground_state": {"method": "r²SCAN+U", "program": "dft", "energy_above_hull_meV_per_atom": 59, "magnetic_order": "ferrimagnetic"}, "notes_on_the_results": {"notes": ["The second strongest line, at 889 cm⁻¹, is 100% as strong as the strongest, so a small error could make them change places.", "The Born charges, as means over directions and each element's atoms, are 2.21 for Mg, 3.24 for Mn, 3.62 for Si and −1.93 for O. A line's dipole needn't follow from the mean Born charges, since their principal values run from 2.52 to 3.72 for Mn, from 2.82 to 4.47 for Si and from −3.71 to −0.95 for O.", "The remaining notes are on the crystal's structure and ground state.", "Learned potentials relaxed some other structures of this formula and put them higher, and DFT didn't calculate them, so one may still be lower.", "In rougher runs, whose k-points may differ, another magnetic order lies only 2.3 meV per Mn above the one that is given, and has a gap in r²SCAN+U that is about 0.5 eV wider."]}, "run_times": {"this_property": ["r²SCAN+U finite-difference Γ-point phonons with their ground state (19 atoms, 75 k-points, spin-polarised): 13 min on 16 vCPUs (Intel Xeon).", "r²SCAN+U single point with Berry-phase polarisation, 58 runs (19 atoms, 150 k-points, spin-polarised): 9 to 67 s each on 16 vCPUs, summing to 29 min.", "HSE06 single point (19 atoms, 30 k-points, spin-polarised): 4.0 min on 16 vCPUs (Intel Xeon).", "HSE06 DFPT permittivity and Born charges with their ground state (19 atoms, 30 k-points, further k-points of its own for the field's response, spin-polarised): 5.6 min on 32 vCPUs (Intel Xeon).", "Together these used 15 vCPU-hours."]}}